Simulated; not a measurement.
{"formula": "BaPd(PO4)2", "space_group": "R-3", "property": "effective masses", "method": {"name": "r²SCAN without spin–orbit coupling or phonons, as the bare bands' conductivity masses, averaged over each edge's carriers at 300 K", "program": "The DFT code and BoltzTraP2 26.3.1"}, "notes": ["A carrier's mass is the harmonic mean over directions.", "The distance to the next band is the least at one k-point, among the states within 0.1 eV of the edge.", "Coordinates of k are in the reciprocal axes of the conventional cell.", "The remaining notes are on the crystal's structure and ground state.", "In our tests on compounds of Rh, Ir, Pd, Pt or Au with oxygen or a halogen, the gap in r²SCAN was typically 30 to 50% narrower than HSE06's, which may itself be too wide."], "caution": "Some of these results are doubtful; see the notes after them.", "structure": {"cell": {"a": 4.775, "c": 23.017}, "sites": [["Ba", "3a", 0, 0, 0], ["Pd", "3b", 0, 0, 0.5], ["P", "6c", 0, 0, 0.2383], ["O", "6c", 0, 0, 0.3044], ["O", "18f", 0.0143, 0.3653, 0.8853]], "relaxed_in": "r²SCAN", "starting_structure": "a calculated one from the Alexandria database"}, "values": {"electron_mass_mₑ": 7.7, "electron_masses_by_direction_mₑ": {"in the ab plane": 6.9, "along c": 10}, "electron_density_of_states_mass_mₑ": 20, "effective_density_of_conduction_states_at_300_K_per_cm3": 2.3e+21, "conduction_bottom_at": "near k = (0.36, 0.06, 1.34)", "distance_to_the_next_conduction_band_eV": 0.0, "hole_mass_mₑ": 9.7, "hole_masses_by_direction_mₑ": {"in the ab plane": 8.2, "along c": 16}, "hole_density_of_states_mass_mₑ": 23, "effective_density_of_valence_states_at_300_K_per_cm3": 2.7e+21, "valence_top_at": "zone-boundary point k = (0.5, 0, 0.5)", "distance_to_the_next_valence_band_eV": 0.08}, "ground_state": {"method": "r²SCAN", "program": "dft", "energy_above_hull_meV_per_atom": 2, "magnetic_order": "none"}, "notes_on_the_results": {"notes": ["HSE06 puts the conduction bottom at zone-boundary point k = (0, 0.5, 1), so the electrons' masses may differ from these.", "HSE06 puts the valence top near k = (0.12, 0.32, 0.15), so the holes' masses may differ from these."], "on_the_method": {"known_error": "We have no test on bands as narrow as its electrons' and holes', whose masses depend strongly on the functional, and whose real carriers often hop as small polarons."}}, "run_times": {"this_property": ["r²SCAN single point with band energies, 2 runs (12 atoms, 64 k-points): 7 s (bands at 2 k-points) and 12 s (bands at 68 k-points) on 4 vCPUs (AMD EPYC).", "r²SCAN single point with band energies, 4 runs (12 atoms, 64 k-points): from 8 s (bands at 125 k-points) to 14 s (bands at 305 k-points) on 16 vCPUs (AMD EPYC), summing to 48 s.", "BoltzTraP2, band interpolation and Boltzmann transport (12 atoms, 5 bands, 458 irreducible k-points): 9 s on 4 vCPUs (AMD EPYC).", "Together these used 15 vCPU-minutes."]}}